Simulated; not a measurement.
{"formula": "Mg5MnAu6", "space_group": "Immm", "property": "altermagnetism and spin splitting", "method": {"name": "r²SCAN", "program": "dft", "known_error": "Its classing of a given order agreed with a second analysis for all 137 antiferromagnets in our tests, so it is as sure as the calculated order and structure."}, "notes": ["In the calculated order, spins are opposed in all of the Mn–Mn pairs at 4.62 Å and in none at 6.50 Å. The real crystal's pattern can be another.", "The values leave out spin–orbit coupling.", "The remaining notes are on the crystal's structure and ground state.", "r²SCAN can give a metal moments that are too large, or that the real one lacks, and can choose the wrong order."], "values": {"is_altermagnet": false, "largest_spin_moment_within_a_sphere_μB": 4.24}, "structure": {"cell": {"a": 4.62, "b": 6.499, "c": 13.85}, "sites": [["Mg", "2a", 0, 0, 0], ["Mg", "4i", 0, 0, 0.3319], ["Mg", "4j", 0.5, 0, 0.1663], ["Mn", "2d", 0.5, 0, 0.5], ["Au", "4h", 0, 0.2439, 0.5], ["Au", "8l", 0, 0.2528, 0.1645]], "relaxed_in": "r²SCAN", "starting_structure": "a calculated one from the Alexandria database"}, "ground_state": {"method": "r²SCAN", "program": "dft", "energy_above_hull_meV_per_atom": 8, "magnetic_order": "antiferromagnetic"}, "notes_on_the_results": {"notes": ["It isn't an altermagnet, since a translation takes one spin's atoms to the other's, which makes the two spins' bands the same at every k-point. None of the orders that were searched is one.", "The remaining notes are on the crystal's structure and ground state.", "The crystal's relaxation began in space group C2/m with 12 atoms in the primitive cell, and ended within 0.03 Å of the higher symmetry of space group Immm."]}}